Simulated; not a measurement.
{"step": "AlH2(N(CH3)2)* → AlH2* + N(CH3)2*", "face": "Mo(110)", "about": "Part of a network of reactions for the thermal atomic layer deposition of Mo on itself. The slab was cut from the crystal at rev-vdW-DF2's lattice (a = 3.149 Å), and is 6.7 Å thick, with its lowest 50% of atoms held. In rev-vdW-DF2's tests of this slab with Cl, CO and an adatom, a finer k-mesh than the energies' moved an energy of adsorption by up to 0.03 eV (1.5%), a wider cell (where the site was the same) by 0.02 eV (0.8%), and more held layers by 0.02 eV (0.9%), where the percentages are of those energies' mean size. ", "method": "Plane-wave PAW DFT in our DFT code. rev-vdW-DF2 made the structures and vibrations, from starts that learned potentials proposed, and r²SCAN+rVV10, optB88-vdW and RPBE are single points on those structures. optB88-vdW is close kin to rev-vdW-DF2, so their agreement shows little, and RPBE has no dispersion, so it binds large fragments too weakly. A star marks what is adsorbed. Each fragment is alone in its cell on a clean face, where a film that grows is crowded and rough. Energies are electronic, with no zero-point energy unless they say so. The slab is Mo64, with its lowest 32 atoms held, in a cell of 1.12 nm² by 25 Å, with a dipole correction. Its k-mesh is 2×2 shifted for structures and 3×3 for energies, which are extrapolated from a Gaussian smearing of 0.2 eV. Each energy had a search for lower electronic states. rev-vdW-DF2's also tested for a magnet, and the other methods have spin only where it found one. Wavenumbers are with the slab held still, so by the reduced mass the stretch of a bond to one of its atoms is too low, by up to about half where that atom is much the lighter. Reactants and products are each at their lowest found, and apart, from runs that aren't among those timed here. Free molecules and solids were relaxed in rev-vdW-DF2 too, in cells and meshes of their own, and each method has one cutoff for them and the slab. Atoms count as bonded within 1.22 times the sum of their covalent radii plus 0.1 Å, and hollows of different stacking aren't told apart.", "search": "The learned potential PET-MAD began 18 scans and 40 guesses with the bonds half made, and refined the lowest, which it also tried at 24 other places. Another learned potential climbed from 32 copies of the lowest tops. DFT tried 2 of the lowest paths, and a lower one may exist. Moves between sites and conformers are taken to be faster than the step. One calculator jumped between all these structures, which is the likely cause of any warning on its trajectory's energy.", "known_errors": ["Against 15 barriers of small molecules on Ru, Rh, Ir and NiAl, derived from measurements (three are those of functionals that match molecular beams, one of them RPBE), the mean absolute error was 0.41 eV (46% of the mean size) in rev-vdW-DF2, 0.50 (55%) in r²SCAN+rVV10, 0.35 (39%) in optB88-vdW and 0.16 (18%) in RPBE. On average rev-vdW-DF2 put the 7 from the gas 0.56 eV (77%) too low, the 5 splittings on the surface 0.29 eV (31%) too low and the 3 recombinations 0.28 eV (22%) too high. In rev-vdW-DF2, 29 differences between them of over 0.2 eV (0.87 on average) were 58% off, and 86% had the right sign. So rev-vdW-DF2 missed our pass mark (0.2 eV and 25%, with differences under 50% off and 85% right in sign). RPBE met it. Trends between faces are barely tested. No measured case had a halogen, a precursor or a large ligand, or was on Mo or a silicide.", "In all 26 whole reactions that were checked against tabulated enthalpies (of metal halides, carbonyls and RuO₄), all four methods put the way from the gaseous precursor to the film too far uphill, by a mean 1.6 to 1.9 eV a molecule (47% to 57% of the mean size). Their spread doesn't show this error, and how it's shared among the steps is unknown.", "A random 162 steps were searched again on PET-MAD alone, about three times as hard and from another seed. In rev-vdW-DF2 its top was over 0.1 eV lower (about 14% of a typical barrier) in 24, and that much higher in 11. Only 10 of the lower ones were converged saddles that lead to the products, and those were at most 0.5 eV lower.", "As a test of the program alone, VASP made r²SCAN+rVV10 single points on the same structures for 1099 steps of smaller fragments without spin. Its barriers differed from our DFT code's by a mean 0.004 eV (0.6% of their mean size), and by at most 0.03."], "outcome": "The top is a saddle that was converged on DFT's forces, with a negative curvature along its mode. DFT relaxations from its two sides gave the structures before and after it. Those could stop at 0.05 eV/Å, so either may be a shelf and no true minimum.", "top_above_the_reactants_eV": {"rev-vdW-DF2": 0.47, "r²SCAN+rVV10": 0.53, "optB88-vdW": 0.45, "RPBE": 0.46, "range": "0.08 eV, 17% of their mean size (0.08 eV without RPBE)"}, "top_above_the_free_molecule_eV": {"rev-vdW-DF2": -2.71, "r²SCAN+rVV10": -3.05, "optB88-vdW": -2.63, "RPBE": -1.52, "range": "1.53 eV, 62% of their mean size (0.42 eV without RPBE)", "signs": "agree"}, "reaction_energy_eV": {"rev-vdW-DF2": 0.0, "r²SCAN+rVV10": 0.04, "optB88-vdW": -0.02, "RPBE": -0.04, "range": "0.08 eV, of values near zero (0.06 eV without RPBE)", "signs": "differ, but only by RPBE's"}, "rates": {"about": "By transition-state theory, at kT/h over the highest in free energy of the top and the two sides, with no tunnelling, diffusion or count of equivalent paths. Where two fragments meet, a constant is per site, and is to be multiplied by both coverages. The adsorbate's atoms vibrate harmonically on a rigid slab, with imaginary modes and those under 50 cm⁻¹ raised to that, which understates the entropy of what is loosely bound.", "°C": [200, 300, 400], "forward": {"rev-vdW-DF2_zero_point_change_to_the_top_eV": -0.04, "rev-vdW-DF2_prefactor_over_the_top_at_300_°C_per_s": "1.0e+13", "log10_rate_constant_per_s": {"rev-vdW-DF2": [8.4, 9.2, 9.9], "r²SCAN+rVV10": [7.8, 8.8, 9.4], "optB88-vdW": [8.7, 9.5, 10.0], "RPBE": [8.5, 9.3, 9.9], "range": [0.9, 0.7, 0.6], "range_without_RPBE": [0.9, 0.7, 0.6]}}, "backward": {"rev-vdW-DF2_zero_point_change_to_the_top_eV": 0.02, "rev-vdW-DF2_prefactor_over_the_top_at_300_°C_per_s": "1.3e+12", "log10_rate_constant_per_s": {"rev-vdW-DF2": [6.9, 7.8, 8.4], "r²SCAN+rVV10": [6.7, 7.7, 8.3], "optB88-vdW": [7.0, 7.9, 8.5], "RPBE": [6.5, 7.5, 8.2], "range": [0.5, 0.4, 0.3], "range_without_RPBE": [0.3, 0.2, 0.2]}}, "from_the_gas": {"about": "Of an ideal gas that is trapped at every collision, and then either leaves or takes this step, on 15 sites a nm².", "collisions_per_site_and_s_at_10_Pa": [9400.0, 8600.0, 7900.0], "log10_chance_per_collision": {"rev-vdW-DF2": [0.0, 0.0, 0.0], "r²SCAN+rVV10": [0.0, 0.0, 0.0], "optB88-vdW": [0.0, 0.0, 0.0], "RPBE": [0.0, 0.0, 0.0], "range": [0.0, 0.0, 0.0], "range_without_RPBE": [0.0, 0.0, 0.0]}}}, "in_rev-vdW-DF2": {"apart": {"AlH2(N(CH3)2)*": "Al to 4 Mo; N to 1 Mo; H to 1 Mo (×2)", "AlH2*": "Al to 4 Mo; H to 1 Mo", "N(CH3)2*": "N to 2 Mo"}, "along_the_path": {"before": {"eV_against_the_top_on_the_structures_mesh": -0.32, "parting_Al1–N6_Å": 1.98, "bonded": "Al to 3 Mo; N to 1 Mo; H to 1 Mo"}, "top": {"eV_against_the_top_on_the_structures_mesh": 0.0, "parting_Al1–N6_Å": 2.46, "bonded": "Al to 3 Mo; N to 1 Mo; H to 1 Mo"}, "after": {"eV_against_the_top_on_the_structures_mesh": -0.52, "parting_Al1–N6_Å": 3.65, "bonded": "Al to 4 Mo; N to 2 Mo; H to 1 Mo"}}, "at_the_top": {"bonds_to_the_slab_Å": {"Al1–Mo(s)": [2.68, 2.71, 2.74], "N6–Mo(s)": [2.15], "H11–Mo(s)": [1.83]}, "own_bonds_Å": {"Al1–N6": 2.46, "C2–N6": 1.48, "N6–C7": 1.47, "Al1–H11": 1.79, "Al1–H12": 1.59}, "bader_charge_e": -0.32, "bader_charges_e": {"Al1": 1.54, "C2": 0.29, "N6": -1.16, "C7": 0.28}, "work_function_eV": {"clean": 4.84, "with_it": 4.41}, "d_band_centre_of_the_bonded_atoms_when_clean_eV": -0.21, "largest_move_of_a_slab_atom_Å": 0.11, "wavenumbers_cm-1": "185i 73 93 143 172 198 233 251 269 299 322 405 463 472 520 885 988 1051 1087 1096 1114 1169 1363 1374 1391 1406 1423 1438 1462 1853 2842 2843 2906 2913 2923 2940", "structure_Å": "Al1 0.00 0.00 2.15; C2 0.92 -2.83 2.86; H3 0.63 -2.43 3.85; H4 1.53 -3.74 3.02; H5 -0.02 -3.13 2.35; N6 1.66 -1.82 2.09; C7 2.83 -1.42 2.89; H8 3.52 -2.27 3.04; H9 2.51 -1.05 3.89; H10 3.38 -0.60 2.40; H11 -1.30 -1.19 1.89; H12 0.11 0.19 3.73; Mo(s) -1.34 -1.01 0.06; Mo(s) 0.57 1.55 0.01; Mo(s) 1.46 -1.06 0.09"}}, "notes": ["No barrier was sought between the gas and its adsorbed state."], "run_times": ["a search for a fragment's poses with the learned potential PET-MAD (76 atoms): 316 s on 16 vCPUs (AMD EPYC).", "a search for a step's saddles with the learned potential PET-MAD (76 atoms): 803 s on 16 vCPUs (AMD EPYC).", "rev-vdW-DF2 search for a saddle and its ends in our DFT code, with the learned potential PET-MAD choosing the steps (76 atoms): 747 s on 16 vCPUs (AMD EPYC).", "rev-vdW-DF2 relaxation of a slab in our DFT code (64 atoms): 29 s on 16 vCPUs (AMD EPYC).", "rev-vdW-DF2 single point on a slab in our DFT code, with a search for lower electronic states, 3 runs (64 to 76 atoms): 20 to 564 s each on 16 vCPUs (AMD EPYC, Intel Xeon).", "r²SCAN+rVV10 single point on a slab in our DFT code, with a search for lower electronic states, 2 runs (64 to 76 atoms): 166 to 179 s each on 16 vCPUs (AMD EPYC).", "optB88-vdW single point on a slab in our DFT code, with a search for lower electronic states, 2 runs (64 to 76 atoms): 41 to 62 s each on 16 vCPUs (AMD EPYC).", "RPBE single point on a slab in our DFT code, with a search for lower electronic states, 2 runs (64 to 76 atoms): 45 to 112 s each on 16 vCPUs (AMD EPYC, Intel Xeon).", "searches for saddles and their ends with a learned potential, and not DFT (76 atoms): 21 s on one shared H100.", "rev-vdW-DF2 force constants of an adsorbate by finite differences in our DFT code, 2 runs (76 atoms): 492 to 1,334 s each on 16 vCPUs (AMD EPYC, Intel Xeon)."]}